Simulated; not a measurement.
{"formula": "AgRhF5", "space_group": "C2/c", "property": "a calculation that gave no result", "of": {"calculation": "magnetocrystalline anisotropy", "settings": {"functional": "r2SCAN", "self-consistent": false}}, "method": {"name": "magnetocrystalline anisotropy, for the crystal as relaxed in r²SCAN", "program": "dft"}, "notes": ["The remaining notes are on the crystal's structure and ground state.", "r²SCAN can choose the wrong magnetic order, or give one to a crystal that really has none."], "caution": "The crystal's structure or ground state is in some doubt; see the notes after the results.", "structure": {"cell": {"a": 8.674, "b": 6.708, "c": 7.483, "beta": 112.02}, "sites": [["Ag", "4e", 0, 0.4733, 0.25], ["Rh", "4a", 0, 0, 0], ["F", "4e", 0, 0.0986, 0.25], ["F", "8f", 0.0654, 0.2689, 0.979], ["F", "8f", 0.2249, 0.0834, 0.6255]], "relaxed_in": "r²SCAN", "starting_structure": "a calculated one from the Alexandria database"}, "ground_state": {"method": "r²SCAN", "program": "dft", "energy_above_hull_meV_per_atom": 15, "magnetic_order": "ferromagnetic", "kind_of_order_is_decided_in_this_method": false}, "notes_on_the_results": {"notes": ["The anisotropy is not settled, since second variation couldn't be solved, and self-consistent runs alone aren't made for an order of so low a symmetry. The finest k-mesh has 75 points, with a smearing of 0.05 eV.", "The remaining notes are on the crystal's structure and ground state.", "Another structure of this formula, one built by analogy with a form of AgCoF₅, in space group C2/c too but with its atoms arranged differently, lies 8 meV per atom below the crystal.", "The magnetic order is undecided, since the lowest states are too close to rank with confidence.", "The gap depends on the order: in r²SCAN and on the same k-points, another state, with opposed spins and no net moment, has a gap that is 0.17 eV wider.", "Without a U, the gap in r²SCAN of a compound with moments on an open d shell can be several times too narrow.", "The ground state leaves out spin–orbit coupling, which is strong on Rh, and can change or remove the moments, and with them the order and any gap."]}, "run_times": {"this_calculation": ["r²SCAN single point with force-theorem magnetic anisotropy, stopped by an error (14 atoms, 75 k-points, spin-polarised): 27 s on 16 vCPUs (AMD EPYC).", "r²SCAN single point (14 atoms, 75 k-points, spin-polarised): 35 s on 4 vCPUs (AMD EPYC).", "pymatgen, Ewald sums of magnetic dipoles: 2 s on 4 vCPUs (AMD EPYC).", "Together these used 9.7 vCPU-minutes."]}}